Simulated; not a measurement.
{"formula": "Ti2Fe2CoIrGa2", "space_group": "P-4m2", "property": "orbital make-up of the electronic states", "method": {"name": "r²SCAN, with Löwdin's projections of the states", "program": "our DFT code", "known_error": "In our tests on 61 crystals, our DFT code and VASP agreed within 0.05 eV on a centre and 1 point on a share nine times in ten, but another choice of orbitals often changes a share by 10 to 60% of itself, and typically moves a centre by 0.1 eV, or by 0.3 for an early metal's d and 0.7 for a metal's p."}, "notes": ["Our DFT code projects the states on free atoms' orbitals, made orthogonal by Löwdin's method, and our own script averages over energy, so counts and shares are approximate.", "A shell's centre is the mean energy of the middle 80% of its filled states, over all its element's atoms, and its marks are the means around their 10% and 90% points. Its count includes its share of the bonds, so a formally empty shell has one too.", "Energies are from the Fermi level, and states are counted down to −12 eV, or −17 for Ti 3d, Ga 4s and Ga 4p. A shell may have gaps between its marks, so its centre is a mean and needn't be a level. Weight in a distant band can pull a mark far out, and the centre too.", "Densities of states are of both spins, and are converged to about 5%, except beside narrow peaks and in dips. Those at the Fermi level are averaged over about 0.1 eV, so beside a steep edge they take in its tail.", "The rest of the states lies in shells that aren't named, such as most elements' outer s, or in no orbital, as between the atoms. Most metals' empty p shells aren't projected on, so their neighbours' counts and shares take in part of that weight.", "These states are calculated without spin–orbit coupling, which would split Ir 5d.", "The remaining notes are on the crystal's structure and ground state.", "r²SCAN puts the magnetic metals Cr, Fe and Co too low in energy beside many of their compounds, so one that has been made can seem unstable, most of all where that element is among its competing phases."], "caution": "The crystal's structure or ground state is in some doubt; see the notes after the results.", "structure": {"cell": {"a": 4.144, "c": 5.874}, "sites": [["Ti", "2g", 0, 0.5, 0.2433], ["Fe", "1a", 0, 0, 0], ["Fe", "1c", 0.5, 0.5, 0.5], ["Co", "1b", 0.5, 0.5, 0], ["Ir", "1d", 0, 0, 0.5], ["Ga", "2g", 0, 0.5, 0.7595]], "relaxed_in": "r²SCAN", "starting_structure": "a calculated one from the Open Quantum Materials Database"}, "values": {"filled_shells": {"Ti 3d": {"electrons_per_atom": 2.9, "centre_eV": -2.75, "lower_mark_eV": -5.6, "upper_mark_eV": -1.2}, "Fe 3d": {"electrons_per_atom": 7.0, "centre_eV": -1.75, "lower_mark_eV": -3.7, "upper_mark_eV": -0.9}, "Co 3d": {"electrons_per_atom": 7.9, "centre_eV": -2.29, "lower_mark_eV": -3.6, "upper_mark_eV": -1.2}, "Ir 5d": {"electrons_per_atom": 8.0, "centre_eV": -3.86, "lower_mark_eV": -5.7, "upper_mark_eV": -1.8}, "Ga 4s": {"electrons_per_atom": 1.2, "centre_eV": -8.0, "lower_mark_eV": -9.6, "upper_mark_eV": -3.4}, "Ga 4p": {"electrons_per_atom": 2.6, "centre_eV": -4.03, "lower_mark_eV": -6.3, "upper_mark_eV": -1.5}}, "states_at_the_fermi_level_per_eV_per_atom": 0.058, "mean_states_per_eV_per_atom_in_ranges_from_the_fermi_level": {"−1.5 to 0 eV": 0.94, "−0.3 to 0 eV": 0.04, "0 to 0.3 eV": 0.46, "0 to 1.5 eV": 0.75}, "shares_at_the_fermi_level_percent": {"Fe 3d": 42, "Co 3d": 34, "Ti 3d": 15, "Ga 4p": 3, "Ir 5d": 2, "the rest": 3}, "states_at_the_fermi_level_per_eV_per_atom_of_its_element": {"Ti 3d": 0.035, "Fe 3d": 0.097, "Co 3d": 0.16, "Ir 5d": 0.01, "Ga 4s": 0.0, "Ga 4p": 0.008}}, "ground_state": {"method": "r²SCAN", "program": "our DFT code", "energy_above_hull_meV_per_atom": 60, "magnetic_order": "antiferromagnetic"}, "notes_on_the_results": {"notes": ["Within 1.5 eV of the Fermi level the density of states, per eV and atom and averaged over about 0.1 eV, is highest (2.24) at −1.40 eV. It stays above half of that from −2.78 to −0.83 eV, which reaches beyond those 1.5 eV. Within 1.5 eV of the Fermi level it is lowest (0.034) at −0.10 eV.", "The remaining notes are on the crystal's structure and ground state.", "DFT often gives a metal weak moments that the real one lacks, so this one's may not be real."]}, "run_times": {"this_property": ["Our DFT code, r²SCAN single point with density of states (16 atoms, 324 k-points, 1,600-point k-mesh for the density of states, spin-polarised): 3.4 min on 16 vCPUs (AMD EPYC)."]}}